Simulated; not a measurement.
{"formula": "FeGaTeO6", "space_group": "P-31c", "property": "magnetic ground state among collinear orders", "method": {"name": "r²SCAN+U (U = 2.5 eV on Fe)", "program": "dft", "known_error": "On oxides and halides with a U in our tests, it told rightly whether a magnet has a net moment or is an antiferromagnet in 158 of 184, missed measured ordered moments by 0.3 μB on average, and gave an order to 10 of 11 that really have none. Its competing phases and elements may have used one too. Put on one zero, their energies agreed within 0.13 meV per atom in nine of ten, but about one magnetic run in fifty ended in another state."}, "notes": ["The moments are spins alone, and a site's is that within a sphere whose radius is about 0.4 of its atom's shortest bond.", "The values with spin–orbit coupling rest on a further run, with no atom moved and the spins started along c. All the others leave it out.", "In our tests on oxides, the gap in r²SCAN with a U missed measured ones by 0.5 eV on average, and was about as often too wide as too narrow."], "caution": "Some of these results are doubtful; see the notes after them.", "structure": {"cell": {"a": 5.005, "c": 8.782}, "sites": [["Fe", "2b", 0, 0, 0], ["Ga", "2c", "1/3", "2/3", 0.25], ["Te", "2d", "2/3", "1/3", 0.25], ["O", "12i", 0.0073, 0.3476, 0.6303]], "relaxed_in": "r²SCAN+U (U = 2.5 eV on Fe)", "starting_structure": "a calculated one from the Alexandria database"}, "values": {"magnetic_order": "antiferromagnetic", "kind_of_order_is_decided_in_this_method": true, "net_moment_μB_per_formula_unit": 0.0, "site_moments_μB": {"Fe": [4.1, -4.1], "O": [0.07, -0.07]}, "with_spin_orbit": {"sizes_of_spin_moments_μB": {"Fe": 4.09}}, "without_it_on_the_same_k_points": {"sizes_of_spin_moments_μB": {"Fe": 4.1}}, "list_of_orders": [{"order": "the ground state's order (spins opposed in all of the Fe–Fe pairs at 4.39 Å and none at 5.00 Å)", "energy_meV_per_magnetic_atom": -21}, {"order": "spins opposed in none of the Fe–Fe pairs at 4.39 Å and 2/3 at 5.00 Å", "energy_meV_per_magnetic_atom": -13.5}, {"order": "spins opposed in half of the Fe–Fe pairs at 4.39 Å and 2/3 at 5.00 Å", "energy_meV_per_magnetic_atom": -11.4}, {"order": "spins opposed in half of the Fe–Fe pairs at 4.39 Å and none at 5.00 Å", "energy_meV_per_magnetic_atom": -10.9}, {"order": "parallel spins", "energy_meV_per_magnetic_atom": 0}]}, "ground_state": {"method": "r²SCAN+U", "program": "dft", "energy_above_hull_meV_per_atom": 71}, "notes_on_the_results": {"notes": ["By their coarse meshes of k-points, the list's energies can be several meV off.", "Spins are opposed in all of the Fe–Fe pairs at 4.39 Å and in none at 5.00 Å. The spins form alternating (001) layers, 4.4 Å apart.", "This is the lowest state found from eight collinear starts. The list's distances and energies, per Fe, are from rougher runs with fewer k-points, on the structure relaxed from parallel spins. With the full k-points, and relaxed only where that promised a gain, this state lies 21 meV per Fe below parallel spins. Relaxing this order promised next to no gain, so its structure is the one to which the parallel start relaxed. The list leaves out further states, from −9.2 up."]}}